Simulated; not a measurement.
{"formula": "ThCl4", "space_group": "I4_1/amd", "property": "phonon spectrum", "method": {"name": "harmonic phonons by finite displacements in r²SCAN+rVV10", "program": "Our DFT code for the forces and phonopy 4.13 for the interpolation, with our own scripts for the force constants and sums", "known_error": "In our tests of r²SCAN, 11 of 136 crystals with a measured structure had an imaginary mode, and in 7 crystals whose lowest mode was at 20i to 73i cm⁻¹, VASP's lay within 9 cm⁻¹ of it."}, "notes": ["The force constants are from frozen waves at 9 distinct wavevectors, on a superlattice that is at least 22 Å across.", "The LO–TO splitting is from Born charges and ε∞ found by perturbation theory in our DFT code with r²SCAN.", "The zone's boundary is listed only where a wave doubles the cell.", "The dispersion's lines are in the reciprocal axes of the conventional cell, and run from Γ up to the wave that doubles the primitive cell. A point with * is interpolated, which is least sure for the lowest branches, and can make a real mode imaginary. At ζ = 0 the longitudinal modes have their shift for that direction. A mode with * that lies below the lowest calculated one may be the interpolation's own error.", "A negative frequency is an imaginary one.", "Wavevectors q are in the reciprocal axes of the conventional cell.", "The vibrations are calculated without spin–orbit coupling, which can shift them with such heavy atoms.", "The remaining notes are on the crystal's structure and ground state.", "A real form can lie above another if it is made at high pressure or temperature. DFT can also misrank two forms, as r²SCAN puts rutile above anatase, and hcp Co above bcc.", "The gap of a halide in r²SCAN+rVV10 is typically 25 to 35% too narrow, by our tests.", "With spin–orbit coupling a gap in r²SCAN+rVV10 is usually too narrow, so it needn't be nearer the real one than the gap without."], "caution": "Some of these results are doubtful; see the notes after them.", "values": {"has_imaginary_modes": true, "most_imaginary_frequency_cm-1": -14, "most_imaginary_at": "q = (0, 0, 1/2)", "highest_frequency_cm-1": 320, "optical_frequencies_at_gamma_cm-1": [12, 55, 55, 62, 70, 73, 97, 97, 104, 104, 130, 153, 153, 163, 177, 186, 186, 201, 209, 224, 224, 259, 262, 262, 275, 301, 320], "frequencies_at_zone_boundary_cm-1": {"q = (1/2, 0, 1/2)": [22, 33, 44, 55, 55, 73, 75, 79, 80, 95, 96, 106, 107, 120, 158, 165, 174, 176, 184, 189, 192, 206, 222, 252, 262, 263, 275, 293, 298, 307], "q = (0, 0, 1)": [36, 36, 60, 60, 68, 68, 75, 75, 81, 81, 95, 95, 121, 121, 148, 148, 183, 183, 185, 185, 204, 204, 222, 222, 264, 264, 288, 288, 303, 303], "q = (1/2, 1/2, 0)": [46, 46, 59, 59, 64, 64, 71, 71, 92, 92, 94, 94, 124, 124, 155, 155, 176, 176, 187, 187, 195, 195, 240, 240, 271, 271, 277, 277, 312, 312]}, "dispersion_cm-1": {"(ζ, 0, 0)": {"ζ = 0": [0, 0, 0, 12, 55, 55, 62, 70, 73, 97, 104, 104, 114, 130, 153, 163, 168, 177, 186, 186, 201, 209, 224, 259, 262, 262, 275, 298, 301, 320], "ζ = 1/2": [27, 37, 48, 61, 62, 66, 66, 73, 74, 94, 98, 103, 120, 125, 151, 157, 173, 185, 186, 187, 194, 204, 223, 248, 262, 263, 277, 292, 308, 312], "ζ = 1": [36, 36, 60, 60, 68, 68, 75, 75, 81, 81, 95, 95, 121, 121, 148, 148, 183, 183, 185, 185, 204, 204, 222, 222, 264, 264, 288, 288, 303, 303]}, "(ζ, ζ, 0)": {"ζ = 0": [0, 0, 0, 12, 55, 55, 62, 70, 73, 97, 104, 104, 114, 130, 153, 163, 168, 177, 186, 186, 201, 209, 224, 259, 262, 262, 275, 298, 301, 320], "ζ = 1/4*": [25, 36, 40, 56, 59, 61, 64, 65, 72, 94, 102, 106, 117, 128, 153, 160, 170, 182, 183, 189, 196, 203, 229, 251, 268, 268, 274, 288, 306, 317], "ζ = 1/2": [46, 46, 59, 59, 64, 64, 71, 71, 92, 92, 94, 94, 124, 124, 155, 155, 176, 176, 187, 187, 195, 195, 240, 240, 271, 271, 277, 277, 312, 312]}, "(0, 0, ζ)": {"ζ = 0": [0, 0, 0, 12, 55, 55, 62, 70, 73, 97, 97, 104, 104, 130, 153, 153, 177, 186, 186, 201, 209, 223, 224, 224, 260, 262, 262, 275, 301, 320], "ζ = 1/3*": [-20, 24, 24, 42, 57, 57, 71, 75, 78, 82, 82, 113, 113, 124, 158, 158, 180, 184, 184, 186, 211, 218, 225, 225, 262, 262, 265, 284, 298, 317], "ζ = 1/2": [-14, 37, 37, 56, 63, 63, 69, 73, 73, 82, 83, 116, 116, 116, 158, 158, 179, 181, 184, 184, 209, 216, 222, 222, 263, 263, 270, 290, 297, 314], "ζ = 1": [36, 36, 60, 60, 68, 68, 75, 75, 81, 81, 95, 95, 121, 121, 148, 148, 183, 183, 185, 185, 204, 204, 222, 222, 264, 264, 288, 288, 303, 303]}}, "density_of_states": {"bin_width_cm-1": 20, "percent_of_modes": [1, 4, 10, 12, 9, 7, 3, 5, 7, 11, 3, 4, 3, 9, 6, 5], "percent_imaginary": 0.2}, "mean_frequency_cm-1": null, "zero_point_energy_meV_per_atom": null, "vibrational_entropy_J_per_K_mol_atoms": null, "isochoric_heat_capacity_J_per_K_mol_atoms": null}, "structure": {"origin_choice": 2, "cell": {"a": 8.508, "c": 7.46}, "sites": [["Th", "4a", 0, 0.75, 0.125], ["Cl", "16h", 0, 0.0629, 0.2024]], "relaxed_in": "r²SCAN+rVV10", "starting_structure": "a measured one from the Crystallography Open Database"}, "ground_state": {"method": "r²SCAN+rVV10", "program": "our DFT code", "energy_above_hull_meV_per_atom": 14, "magnetic_order": "none"}, "notes_on_the_results": {"notes": ["There are imaginary modes at 1 of the 9 wavevectors that were calculated. The lowest calculated mode is 14i cm⁻¹ at q = (0, 0, 1/2). It has 100% of its kinetic energy on Cl, and moves the atoms mostly perpendicular to c. Cl moves furthest. So the crystal would probably distort at 0 K, unless zero-point motion prevents it. Heat can make such a structure stable, which harmonic phonons can't show.", "The optical frequencies at Γ are without the shift of the longitudinal modes, which takes none above the highest.", "The sums over the modes don't count as values, since they need every mode to be real. With every imaginary mode, which is 0.2% of all, taken as a real one of the same size, the sums over the zone give a mean frequency of 156 cm⁻¹, a zero-point energy of 28.9 meV per atom, and at 298 K an entropy of 37.7 and a heat capacity of 23.5 J/(K·mol of atoms). The lowest gap in the spectrum runs from 130 to 148 cm⁻¹.", "The remaining notes are on the crystal's structure and ground state.", "The crystal lies 14 meV per atom above another structure of this formula, one from the Materials Project in space group I4_1/a."]}, "run_times": {"this_property": ["Our DFT code, r²SCAN+rVV10 single point, 23 runs: from 10 s (10 atoms, 32 k-points) to 30 s (20 atoms, 16 k-points) on 4 vCPUs (AMD EPYC), summing to 9.0 min.", "Our DFT code, r²SCAN+rVV10 single point, 26 runs: from 13 s (40 atoms, 2×2×2 k-mesh) to 41 s (80 atoms, 4 k-points) on 16 vCPUs (AMD EPYC), summing to 11 min.", "Our DFT code, r²SCAN DFPT permittivity and Born charges with their ground state (10 atoms, 32 k-points, further k-points of its own for the field's response): 18 s on 4 vCPUs (AMD EPYC).", "phonopy, phonon spectrum and thermal properties from given force constants (10 atoms): 3 s on 4 vCPUs (AMD EPYC).", "phonopy, phonon density of states from given force constants (10 atoms): 2 s on 4 vCPUs (AMD EPYC).", "phonopy, phonon dispersion from given force constants (10 atoms): 2 s on 4 vCPUs (AMD EPYC).", "Together these used 3.5 vCPU-hours."]}}